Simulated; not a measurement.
{"series": "Ions by the loss of Cl from MCl5(py), in the gas", "what_changes": "the central atom, M", "about": "These values are gathered from the members' own records, and the series may have further members that aren't given here. A pair of members is compared in the methods that have both. The methods disagree on it if two put it in opposite orders, each by more than any stated margin, and it's otherwise too close to tell if one is within that margin. Signs are counted likewise. A percentage is null where the mean size is within the margin. Agreement between methods doesn't show that they're right.", "quantities": [{"quantity": "the threshold at 0 K of dissociative attachment, with the electron on what is lost, in eV", "methods_and_checks": ["A threshold is the least energy that an electron has to bring for the parts at rest, with no barrier or resonance calculated, and a negative one means that the step gives out energy. Single points in PySCF, in a triple-zeta basis with diffuse functions (quadruple zeta for CCSD(T)), on ωB97X-D3(BJ) structures, with a shared spin–orbit shift and, unless the value is vertical, zero-point energy. A member may never have been made. Each ion has the lowest form that any start reached. Other isomers weren't searched for, and may lie lower. Thresholds of attachment aren't checked against measurements."], "members": [{"member": "e⁻ + NbCl5(py) → NbCl4(py) + Cl⁻", "ωB97M-V": -0.8, "PBE0-D3(BJ)": -0.58, "r²SCAN-D4": -0.38, "B2GP-PLYP-D3(BJ)": -0.41}, {"member": "e⁻ + TaCl5(py) → TaCl4(py) + Cl⁻", "ωB97M-V": 0.03, "PBE0-D3(BJ)": 0.21, "r²SCAN-D4": 0.34, "B2GP-PLYP-D3(BJ)": 0.34}, {"member": "e⁻ + MoCl5(py) → MoCl4(py) + Cl⁻", "ωB97M-V": -1.94, "PBE0-D3(BJ)": -1.67, "r²SCAN-D4": -1.46, "B2GP-PLYP-D3(BJ)": -1.48}, {"member": "e⁻ + WCl5(py) → WCl4(py) + Cl⁻", "ωB97M-V": -0.96, "PBE0-D3(BJ)": -0.74, "r²SCAN-D4": -0.62, "B2GP-PLYP-D3(BJ)": -0.61}], "agreement": {"margin": 0.05, "all methods": {"on_each_member's_sign": {"agree": 3, "disagree": 0, "too_close_to_tell": 1}, "on_each_pair's_order": {"agree": 6, "disagree": 0}}, "PBE0-D3(BJ) against ωB97M-V": {"on_each_member's_sign": {"agree": 3, "disagree": 0, "too_close_to_tell": 1}, "on_each_pair's_order": {"agree": 6, "disagree": 0}, "mean_difference": 0.223, "mean_absolute_difference_as_percent_of_the_mean_size": 23.9, "mean_absolute_difference_in_changes_between_members_as_percent_of_their_mean_size": 4.4}, "r²SCAN-D4 against ωB97M-V": {"on_each_member's_sign": {"agree": 3, "disagree": 0, "too_close_to_tell": 1}, "on_each_pair's_order": {"agree": 6, "disagree": 0}, "mean_difference": 0.388, "mean_absolute_difference_as_percent_of_the_mean_size": 41.6, "mean_absolute_difference_in_changes_between_members_as_percent_of_their_mean_size": 9.7}, "B2GP-PLYP-D3(BJ) against ωB97M-V": {"on_each_member's_sign": {"agree": 3, "disagree": 0, "too_close_to_tell": 1}, "on_each_pair's_order": {"agree": 6, "disagree": 0}, "mean_difference": 0.378, "mean_absolute_difference_as_percent_of_the_mean_size": 40.5, "mean_absolute_difference_in_changes_between_members_as_percent_of_their_mean_size": 8.1}}}, {"quantity": "the threshold at 0 K of dissociative ionisation, in eV", "methods_and_checks": ["A threshold is the least energy that an electron has to bring for the parts at rest, with no barrier or resonance calculated, and a negative one means that the step gives out energy. Single points in PySCF, in a triple-zeta basis with diffuse functions (quadruple zeta for CCSD(T)), on ωB97X-D3(BJ) structures, with a shared spin–orbit shift and, unless the value is vertical, zero-point energy. A member may never have been made. Each ion has the lowest form that any start reached. Other isomers weren't searched for, and may lie lower. The check that follows covers only the members that are marked as within it. On 16 measured thresholds of dissociative ionisation (of halomethanes, three hydrides and three carbonyls), ωB97M-V is off by a mean of 0.25 eV (2.1%), which passes the limit of 3% that was set beforehand, as do its trends."], "members": [{"member": "e⁻ + NbCl5(py) → NbCl4(py)⁺ + Cl + 2 e⁻", "ωB97M-V": 10.03, "PBE0-D3(BJ)": 9.97, "r²SCAN-D4": 10.04, "B2GP-PLYP-D3(BJ)": 10.0}, {"member": "e⁻ + TaCl5(py) → TaCl4(py)⁺ + Cl + 2 e⁻", "ωB97M-V": 10.18, "PBE0-D3(BJ)": 10.1, "r²SCAN-D4": 10.15, "B2GP-PLYP-D3(BJ)": 10.14}, {"member": "e⁻ + MoCl5(py) → MoCl4(py)⁺ + Cl + 2 e⁻", "ωB97M-V": 9.85, "PBE0-D3(BJ)": 9.82, "r²SCAN-D4": 9.88, "B2GP-PLYP-D3(BJ)": 9.82}, {"member": "e⁻ + WCl5(py) → WCl4(py)⁺ + Cl + 2 e⁻", "ωB97M-V": 10.07, "PBE0-D3(BJ)": 10.01, "r²SCAN-D4": 10.06, "B2GP-PLYP-D3(BJ)": 10.03}], "agreement": {"margin": 0.05, "all methods": {"on_each_member's_sign": {"agree": 4, "disagree": 0}, "on_each_pair's_order": {"agree": 5, "disagree": 0, "too_close_to_tell": 1}}, "PBE0-D3(BJ) against ωB97M-V": {"on_each_member's_sign": {"agree": 4, "disagree": 0}, "on_each_pair's_order": {"agree": 5, "disagree": 0, "too_close_to_tell": 1}, "mean_difference": -0.0575, "mean_absolute_difference_as_percent_of_the_mean_size": 0.6, "mean_absolute_difference_in_changes_between_members_as_percent_of_their_mean_size": 14.6}, "r²SCAN-D4 against ωB97M-V": {"on_each_member's_sign": {"agree": 4, "disagree": 0}, "on_each_pair's_order": {"agree": 5, "disagree": 0, "too_close_to_tell": 1}, "mean_difference": 0.0, "mean_absolute_difference_as_percent_of_the_mean_size": 0.2, "mean_absolute_difference_in_changes_between_members_as_percent_of_their_mean_size": 19.4}, "B2GP-PLYP-D3(BJ) against ωB97M-V": {"on_each_member's_sign": {"agree": 4, "disagree": 0}, "on_each_pair's_order": {"agree": 5, "disagree": 0, "too_close_to_tell": 1}, "mean_difference": -0.035, "mean_absolute_difference_as_percent_of_the_mean_size": 0.3, "mean_absolute_difference_in_changes_between_members_as_percent_of_their_mean_size": 3.9}}}, {"quantity": "the threshold at 0 K of dissociative attachment, with the electron on what remains, in eV", "methods_and_checks": ["A threshold is the least energy that an electron has to bring for the parts at rest, with no barrier or resonance calculated, and a negative one means that the step gives out energy. Single points in PySCF, in a triple-zeta basis with diffuse functions (quadruple zeta for CCSD(T)), on ωB97X-D3(BJ) structures, with a shared spin–orbit shift and, unless the value is vertical, zero-point energy. A member may never have been made. Each ion has the lowest form that any start reached. Other isomers weren't searched for, and may lie lower. Thresholds of attachment aren't checked against measurements."], "members": [{"member": "e⁻ + NbCl5(py) → NbCl4(py)⁻ + Cl", "ωB97M-V": 0.48, "PBE0-D3(BJ)": 0.74, "r²SCAN-D4": 1.01, "B2GP-PLYP-D3(BJ)": 1.0}, {"member": "e⁻ + TaCl5(py) → TaCl4(py)⁻ + Cl", "ωB97M-V": 1.96, "PBE0-D3(BJ)": 1.91, "r²SCAN-D4": 2.02, "B2GP-PLYP-D3(BJ)": 2.22}, {"member": "e⁻ + MoCl5(py) → MoCl4(py)⁻ + Cl", "note": "ωB97M-V lies 0.41 eV outside the other functionals' range for this value, so the main value is unsure. In smaller compounds of transition metals where it did so, CCSD(T) usually lay towards the others.", "ωB97M-V": -1.08, "PBE0-D3(BJ)": -0.68, "r²SCAN-D4": -0.33, "B2GP-PLYP-D3(BJ)": -0.42}, {"member": "e⁻ + WCl5(py) → WCl4(py)⁻ + Cl", "ωB97M-V": 0.56, "PBE0-D3(BJ)": 0.78, "r²SCAN-D4": 0.98, "B2GP-PLYP-D3(BJ)": 1.04}], "agreement": {"margin": 0.05, "all methods": {"on_each_member's_sign": {"agree": 4, "disagree": 0}, "on_each_pair's_order": {"agree": 5, "disagree": 0, "too_close_to_tell": 1}}, "PBE0-D3(BJ) against ωB97M-V": {"on_each_member's_sign": {"agree": 4, "disagree": 0}, "on_each_pair's_order": {"agree": 5, "disagree": 0, "too_close_to_tell": 1}, "mean_difference": 0.207, "mean_absolute_difference_as_percent_of_the_mean_size": 22.8, "mean_absolute_difference_in_changes_between_members_as_percent_of_their_mean_size": 15.1}, "r²SCAN-D4 against ωB97M-V": {"on_each_member's_sign": {"agree": 4, "disagree": 0}, "on_each_pair's_order": {"agree": 5, "disagree": 0, "too_close_to_tell": 1}, "mean_difference": 0.44, "mean_absolute_difference_as_percent_of_the_mean_size": 43.1, "mean_absolute_difference_in_changes_between_members_as_percent_of_their_mean_size": 23.7}, "B2GP-PLYP-D3(BJ) against ωB97M-V": {"on_each_member's_sign": {"agree": 4, "disagree": 0}, "on_each_pair's_order": {"agree": 5, "disagree": 0, "too_close_to_tell": 1}, "mean_difference": 0.48, "mean_absolute_difference_as_percent_of_the_mean_size": 47.1, "mean_absolute_difference_in_changes_between_members_as_percent_of_their_mean_size": 13.5}}}]}